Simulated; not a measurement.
{"film": "amorphous Si₄O₅N₂", "guest": "Co", "method": "Plane-wave PAW DFT in our DFT code, at Γ, in fixed periodic cells with one added atom of the guest. Many starts were proposed by a learned potential, and r²SCAN found every structure here, with a cutoff of 330 eV, coarse grids and a held total spin. Energies are single points at those structures, with a free spin and the program's search for lower electronic states, in r²SCAN, r²SCAN+rVV10 and PBEsol at 570 eV, and in HSE06 and DD-PBE0 at 510 eV. (The cutoffs are smooth, and the program's warnings quote their upper ends, 10% higher.) Another method may prefer another site, spin or path than r²SCAN's. DD-PBE0 is PBE0 with 1/ε∞ of exact exchange, here 0.39. A full shell with a wide gap was tested for a magnetic state only in r²SCAN. There is no spin–orbit coupling, and no thermal or zero-point term. A cell's highest filled and lowest empty Kohn–Sham levels are given where they lie at the guest, shifted for its images, which can put them outside the gap.", "cells": "The film is modelled by 6 periodic cells, with no surface, which were chosen from 32 for a low energy, a wide gap and few dangling bonds. First learned NEP potentials quenched them from the melt at a median rate of about 4 K/ps and a chosen density, with springs against gas molecules, and the learned PET-MAD-S 1.6 annealed those. r²SCAN, in an earlier build of our DFT code, then aged each by keeping whichever of over 100 local disturbances lowered it, and r²SCAN+rVV10 relaxed it to zero stress. This record uses 2 of them.", "check_against_measurements": "We found no measured energy of solution or charge level to check these against. Ten ions' bonds in silica, two silicate glasses and As₂Se₃ were a mean of 3.7% from those in X-ray absorption, and mostly too long, which missed our mark of 3%. The measured ions have compensating charges nearby, which these lack, and six are in a glass of another composition.", "known_errors": "Cells scatter by a median 0.14 eV, and in 10 trials another seed's first search moved the stablest energy by a mean of 0.15 eV (each about 6% of a typical one), and at worst by 0.65 eV. In cells four times as large, 9 energies at charge +1 moved by a mean of 0.02 eV (about 1%), 16 at +2 by 0.10 eV (2%), and 10 at higher charges by 0.25 eV (5%), and at worst by 0.53 eV. About a tenth of charged sites have a potential that is centred away from the guest, and can be further off. VASP's r²SCAN, at the same structures, differed from 21 energies of solution by a mean of 0.04 eV (1.5%). A search twice as hard found a site over 0.1 eV lower for 16 of 81 charges, and ended that much higher for 3. Real films have rarer and deeper sites, and other defects, than a few small cells do, and their density may differ.", "film_alone": {"atoms_in_a_cell": {"N": 20, "O": 50, "Si": 40}, "density_g_per_cm3": 2.5, "r²SCAN_permittivity_at_Γ_as_a_median_of_three_cells": {"static": 4.71, "optical": 2.55}, "gap_at_Γ_eV": {"r²SCAN": 4.7, "r²SCAN+rVV10": 4.6, "PBEsol": 4.09, "HSE06": 5.65, "DD-PBE0": 7.7}}, "definitions": "An energy of solution is that of moving one atom from its own crystal (ferromagnetic hcp Co, relaxed in each semilocal method on a dense mesh), or from the vacuum, to the lowest site found in a cell. Any electrons go to or from the middle of that method's gap. A real contact sets another Fermi level, and each eV higher adds the charge × 1 eV, so a negative energy needn't mean that the metal dissolves. A charge is the whole cell's, and needn't be the guest's oxidation state. Its images are corrected by Kumagai and Oba's scheme. Charges from −1 to +3 were tried. A learned potential relaxed over 100 starts in a cell, in its voids and its bonds, and at each charge r²SCAN relaxed the lowest few and some others. In cell 2 r²SCAN also started from low sites found there for Pt. In cell 1 r²SCAN also started from low sites found there for Li. The guest replaces no atom, so a slow reaction with the film could end lower. A charge has values only if r²SCAN leaves no loose electron, hole or spin in the film in at least half of the cells, though the film's own bonds may take up or give a pair of electrons. A level under 0 or over the gap lies in a band. Two of the film's atoms count as bonded up to 0.33 Å over their covalent radii's sum, unless both are Si, Ge, B or P and they share two or more N, O or C neighbours. A bond is listed as broken or made only if their distance also changes by over 0.5 Å, and a metal's contacts with metals, Si or Ge aren't listed.", "stablest_charge_at_mid-gap": {"r²SCAN": "0", "r²SCAN+rVV10": "0", "PBEsol": "0", "HSE06": "+1", "DD-PBE0": "+1"}, "its_mean_energy_of_solution_eV": {"from_its_crystal": {"r²SCAN": 1.78, "r²SCAN+rVV10": 1.75, "PBEsol": 2.57}, "from_the_free_atom": {"r²SCAN": -2.85, "r²SCAN+rVV10": -3.15, "PBEsol": -3.25, "HSE06": -2.15, "DD-PBE0": -1.93}}, "references'_moments_μB": {"the_free_atom": 3.0, "an_atom_of_its_crystal": {"r²SCAN": 1.8, "r²SCAN+rVV10": 1.7, "PBEsol": 1.6}}, "mean_charge_levels_over_the_valence_edge_eV": {"r²SCAN": {"+3/+2": -1.16, "+2/+1": 0.77, "+1/0": 2.25, "0/−1": 3.17}, "r²SCAN+rVV10": {"+3/+2": -1.16, "+2/+1": 0.79, "+1/0": 2.24, "0/−1": 3.17}, "PBEsol": {"+3/+2": -1.12, "+2/+1": 0.4, "+1/0": 1.98, "0/−1": 2.76}, "HSE06": {"+3/+2": -1.01, "+2/+1": 1.65, "+1/0": 3.03, "0/−1": 3.95}, "DD-PBE0": {"+3/+2": -0.34, "+2/+1": 3.06, "+1/0": 4.23, "0/−1": 5.22}}, "methods_agree_on": {"the_stablest_charge": false, "the_sign_from_its_crystal": true, "the_sign_from_the_free_atom": true}, "by_charge": {"0": {"mean_from_its_crystal_eV": {"r²SCAN": 1.78, "r²SCAN+rVV10": 1.75, "PBEsol": 2.57}, "mean_from_the_free_atom_eV": {"r²SCAN": -2.85, "r²SCAN+rVV10": -3.15, "PBEsol": -3.25, "HSE06": -1.94, "DD-PBE0": -1.55}, "r²SCAN_lowest_sites": {"cell 1": {"film's_bonds_changed": {"broken": {"Si–N": 1, "Si–O": 1}, "made": {"Si–O": 1}}, "neighbours_Å": "N 1.83, N 1.97", "guest's_Bader_charge_e": 0.66, "cell's_moment_μB": 1.0, "guest's_Hirshfeld_moment_μB": 1.89, "highest_filled_level": {"over_the_film's_valence_edge_eV": 2.24, "share_on_the_guest": 0.91}}, "cell 2": {"film's_bonds_changed": {"broken": {"Si–N": 3, "Si–O": 1}, "made": {"Si–N": 1, "Si–O": 2}}, "neighbours_Å": "N 1.86, N 2.03, Si 2.19", "guest's_Bader_charge_e": 0.46, "cell's_moment_μB": 1.0, "guest's_Hirshfeld_moment_μB": 1.17, "highest_filled_level": {"over_the_film's_valence_edge_eV": 1.86, "share_on_the_guest": 0.76}, "lowest_empty_level": {"over_the_film's_valence_edge_eV": 3.54, "share_on_the_guest": 0.43}}}}, "+1": {"mean_from_its_crystal_eV": {"r²SCAN": 1.88, "r²SCAN+rVV10": 1.81, "PBEsol": 2.64}, "mean_from_the_free_atom_eV": {"r²SCAN": -2.75, "r²SCAN+rVV10": -3.09, "PBEsol": -3.18, "HSE06": -2.15, "DD-PBE0": -1.93}, "r²SCAN_lowest_sites": {"cell 1": {"charge_correction_in_that_eV": 0.29, "film's_bonds_changed": {"broken": {"Si–N": 1}, "made": {"Si–O": 1}}, "neighbours_Å": "N 1.85, N 1.98", "guest's_Bader_charge_e": 0.68, "cell's_moment_μB": 2.0, "guest's_Hirshfeld_moment_μB": 1.91, "highest_filled_level": {"over_the_film's_valence_edge_eV": 1.6, "share_on_the_guest": 0.9}, "lowest_empty_level": {"over_the_film's_valence_edge_eV": 4.08, "share_on_the_guest": 0.47}}, "cell 2": {"charge_correction_in_that_eV": 0.31, "film's_bonds_changed": {"broken": {"Si–N": 3, "Si–O": 1}, "made": {"Si–N": 1, "Si–O": 2}}, "neighbours_Å": "N 1.84, N 1.98, Si 2.31, O 2.48", "guest's_Bader_charge_e": 0.76, "cell's_moment_μB": 2.0, "guest's_Hirshfeld_moment_μB": 1.95, "highest_filled_level": {"over_the_film's_valence_edge_eV": -0.31, "share_on_the_guest": 0.79}, "lowest_empty_level": {"over_the_film's_valence_edge_eV": 1.93, "share_on_the_guest": 0.73}}}}, "+2": {"mean_from_its_crystal_eV": {"r²SCAN": 3.45, "r²SCAN+rVV10": 3.32, "PBEsol": 4.28}, "mean_from_the_free_atom_eV": {"r²SCAN": -1.17, "r²SCAN+rVV10": -1.57, "PBEsol": -1.54, "HSE06": -0.97, "DD-PBE0": -1.14}, "r²SCAN_lowest_sites": {"cell 1": {"charge_correction_in_that_eV": 1.25, "film's_bonds_changed": {"broken": {"Si–N": 1}, "made": {"Si–O": 1}}, "neighbours_Å": "N 1.89, N 2.21, N 2.28", "guest's_Bader_charge_e": 1.21, "cell's_moment_μB": 3.0, "guest's_Hirshfeld_moment_μB": 2.63, "lowest_empty_level": {"over_the_film's_valence_edge_eV": 0.65, "share_on_the_guest": 0.79}}, "cell 2": {"charge_correction_in_that_eV": 1.22, "film's_bonds_changed": {"broken": {"Si–N": 2, "Si–O": 1}, "made": {"Si–O": 2}}, "neighbours_Å": "N 1.84, N 1.90, N 2.16, O 2.41", "guest's_Bader_charge_e": 1.14, "cell's_moment_μB": 3.0, "guest's_Hirshfeld_moment_μB": 2.49, "highest_filled_level": {"over_the_film's_valence_edge_eV": -1.08, "share_on_the_guest": 0.8}, "lowest_empty_level": {"over_the_film's_valence_edge_eV": 0.98, "share_on_the_guest": 0.72}}}}, "+3": {"mean_from_its_crystal_eV": {"r²SCAN": 6.97, "r²SCAN+rVV10": 6.78, "PBEsol": 7.44}, "mean_from_the_free_atom_eV": {"r²SCAN": 2.34, "r²SCAN+rVV10": 1.89, "PBEsol": 1.62, "HSE06": 2.86, "DD-PBE0": 3.05}, "r²SCAN_lowest_sites": {"cell 1": {"charge_correction_in_that_eV": 2.4, "film's_bonds_changed": {"broken": {"Si–N": 1}, "made": {"Si–O": 1}}, "neighbours_Å": "N 1.89, N 2.24, N 2.25", "guest's_Bader_charge_e": 1.22, "cell's_moment_μB": 4.0, "guest's_Hirshfeld_moment_μB": 2.63, "highest_filled_level": {"over_the_film's_valence_edge_eV": -1.99, "share_on_the_guest": 0.6}}, "cell 2": {"charge_correction_in_that_eV": 2.81, "film's_bonds_changed": {"broken": {"Si–N": 2, "Si–O": 1}, "made": {"Si–O": 2}}, "neighbours_Å": "N 1.78, N 1.83, N 1.96, O 2.36", "guest's_Bader_charge_e": 1.25, "cell's_moment_μB": 2.0, "guest's_Hirshfeld_moment_μB": 1.76, "lowest_empty_level": {"over_the_film's_valence_edge_eV": -1.67, "share_on_the_guest": 0.42}}}}}, "doubts": ["Some of these results are doubtful; see the notes after them."], "notes_on_the_results": {"doubts": ["At charge −1 in cell 2, the program questions the state or energy in DD-PBE0 (changed_orbitals).", "At charge 0 in cell 1, in r²SCAN, r²SCAN+rVV10, PBEsol, HSE06 and DD-PBE0, much of the spin lies in the film, away from the guest.", "At charge 0 in cell 1, the state in HSE06 and DD-PBE0 has a moment of about 3 μB, but the structure was found with 1.", "At charge 0 in cell 2, the state in DD-PBE0 has a moment of about 3 μB, but the structure was found with 1.", "At charge +3 in cell 1, in r²SCAN, r²SCAN+rVV10, PBEsol, HSE06 and DD-PBE0, a hole lies in the film, or in a new bond between its anions.", "At charge +3 in cell 1, the program questions the state or energy in PBEsol (changed_orbitals).", "At charge +3 in cell 1, the program questions the state or energy in HSE06 (gap_may_close).", "At charge +3 in cell 2, the state in DD-PBE0 has a moment of about 4 μB, but the structure was found with 2.", "At charge +3 in cell 2, the program questions the state or energy in DD-PBE0 (unconfirmed_state)."]}, "run_times": ["the guest's starting places, by geometry alone, 2 runs: 10 to 11 s each on 4 vCPUs (AMD EPYC).", "relaxations with a learned potential, and not DFT, 20 runs (111 atoms): 5 to 37 s each on one shared H100.", "relaxations at each charge, in r²SCAN at the searches' cutoff, in our DFT code, 2 runs (111 atoms): 3,920 to 5,464 s each on 16 vCPUs (AMD EPYC, Intel Xeon Platinum 8488C).", "relaxations at each charge, in r²SCAN at the searches' cutoff, in our DFT code, 11 runs (111 atoms): 211 to 2,137 s each on 4 vCPUs (AMD EPYC 9755, AMD EPYC 9845).", "single points in r²SCAN, then r²SCAN+rVV10, then PBEsol, with the search for lower states, in our DFT code, 12 runs (110 to 111 atoms): 59 to 909 s each on 8 vCPUs (AMD EPYC, AMD EPYC 9755, Intel Xeon).", "single points in HSE06, then DD-PBE0, with the search for lower states, in our DFT code, 2 runs (110 atoms): 13 s each on one H200.", "relaxations of the film with the guest taken out, in r²SCAN at the searches' cutoff, in our DFT code, 4 runs (110 atoms): 133 to 773 s each on 4 vCPUs (AMD EPYC 9755).", "single points in HSE06, then DD-PBE0, with the search for lower states, in our DFT code, 10 runs (111 atoms): 33 to 85 s each on one H100.", "single points in r²SCAN, with the search for lower states, in our DFT code, 3 runs (110 atoms): 60 to 236 s each on 8 vCPUs (AMD EPYC 9755).", "the free atom in r²SCAN, in our DFT code (1 atoms): 367 s on 8 vCPUs (AMD EPYC).", "the free atom in r²SCAN+rVV10, in our DFT code (1 atoms): 169 s on 8 vCPUs (AMD EPYC).", "the free atom in PBEsol, in our DFT code (1 atoms): 37 s on 8 vCPUs (AMD EPYC).", "the free atom in HSE06, in our DFT code (1 atoms): 197 s on 8 vCPUs (AMD EPYC).", "the free atom in DD-PBE0, in our DFT code (1 atoms): 220 s on 8 vCPUs (AMD EPYC).", "the guest's own crystal, relaxed in r²SCAN, in our DFT code (2 atoms): 24 s on 8 vCPUs (AMD EPYC).", "the guest's own crystal, relaxed in r²SCAN+rVV10, in our DFT code (2 atoms): 17 s on 8 vCPUs (AMD EPYC).", "the guest's own crystal, relaxed in PBEsol, in our DFT code (2 atoms): 10 s on 8 vCPUs (AMD EPYC)."]}